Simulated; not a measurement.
{"formula": "Sr4Sn2Bi5", "space_group": "P2/m", "property": "Mössbauer parameters", "of": {"nucleus": "119Sn"}, "method": {"name": "r²SCAN+rVV10", "program": "dft", "known_error": "In our tests its isomer shifts missed 27 measured ones by 0.12 mm/s on average, and its splittings were typically a quarter off, and too large for tin(II)."}, "notes": ["The parameters are for atoms at rest. Velocities are for the γ ray of 23.87 keV. The splitting has the sign of eQVzz, for the excited level's tabulated quadrupole moment Q of −132 mb (Stone, IAEA, INDC(NDS)-0833, 2021).", "The isomer shift is against CaSnO₃ or SnO₂, from the density at the nucleus by a straight line that is fitted to the measured shifts of 27 sites. How well it ranks similar crystals hasn't been tested.", "Spin–orbit coupling is left out, which can move the gradients at and beside Sn and Bi. In our tests it moved some heavy elements' by next to nothing, and Bi's in Bi₂Se₃ by over half."], "values": {"sites": {"Sn": {"isomer_shift_mm_per_s": 2.18, "quadrupole_splitting_mm_per_s": 1.25, "Vzz_1e21_V_per_m2": -14.4, "asymmetry": 0.54, "Vzz_axis": "along b"}}}, "structure": {"cell": {"a": 8.286, "b": 4.755, "c": 9.645, "beta": 96.72}, "sites": [["Sr", "2m", 0.2591, 0, 0.586], ["Sr", "2m", 0.2791, 0, 0.1151], ["Sn", "2n", 0.4106, 0.5, 0.3652], ["Bi", "1b", 0, 0.5, 0], ["Bi", "2n", 0.0346, 0.5, 0.3355], ["Bi", "2n", 0.3526, 0.5, 0.8549]], "relaxed_in": "r²SCAN+rVV10", "starting_structure": "a calculated one from the Alexandria database"}, "ground_state": {"method": "r²SCAN+rVV10", "program": "dft", "energy_above_hull_meV_per_atom": 54, "magnetic_order": "none"}, "notes_on_the_results": {"notes": ["By Löwdin's projections, Sn's valence shell holds 1.39 s and 2.82 p electrons, of which the p orbital along the axis of Vzz holds 1.12 electrons, and the two across it 0.85 each on average. These counts move charge from anions to cations, so they compare only between sites with like neighbours, and to about 0.03 electron. In our tests such counts followed large changes of a gradient, but not always those of about 10%. In a few test crystals an s electron was worth about +3.6 mm/s of shift, and a p electron −0.4."]}, "run_times": {"this_property": ["r²SCAN+rVV10 single point with electric field gradients, 2 runs (11 atoms): 17 s (240 k-points) and 26 s (504 k-points) on 16 vCPUs (AMD EPYC).", "r²SCAN+rVV10 single point (11 atoms, 240 k-points): 23 s on 16 vCPUs (AMD EPYC).", "Together these used 18 vCPU-minutes."]}}